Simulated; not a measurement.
{"formula": "Pt5Zn", "space_group": "Cmmm", "property": "optical response and colour of a metal", "method": {"name": "r²SCAN", "program": "dft", "known_error": "In our tests on 21 metals, its reflectance near 633 nm missed the measured one by 4 percentage points in the median, but by 19 to 28 in copper, TiN and AuAl₂, and in an earlier test by 38 in VN."}, "notes": ["The spectrum is that of independent particles, without local fields or spin–orbit coupling. The free electrons' damping isn't calculated, but taken as 0.1 eV. The transitions between bands are smeared by 0.1 eV, and their lifetimes, which would smooth peaks and dips, are left out.", "A reflectance is a flat surface's at normal incidence, and the colour is that of its mirror reflection in daylight. They and ε are means over polarisations. The film is free-standing and has that mean ε, and the sunlight is AM1.5G. The sphere is far smaller than the wavelength, and a value for a range is a mean over photon energy.", "The lowest plasmon is taken as the first energy at which ε₁ rises through zero with an ε₂ under 2, or under 5 if that zero is sharp."], "structure": {"cell": {"a": 3.917, "b": 11.724, "c": 3.903}, "sites": [["Pt", "2a", 0, 0, 0], ["Pt", "4i", 0, 0.3335, 0], ["Pt", "4j", 0, 0.161, 0.5], ["Zn", "2c", 0.5, 0, 0.5]], "relaxed_in": "r²SCAN", "starting_structure": "a calculated one from the Alexandria database"}, "values": {"unscreened_plasma_energy_of_free_electrons_eV": 4.92, "least_unscreened_plasma_energy_over_polarisations_eV": 4.05, "polarisation_of_plasmon_and_onset": "along a", "lowest_plasmon_eV": null, "interband_onset_eV": null, "reflectance_percent": {"450 nm": 67, "550 nm": 71, "633 nm": 72, "650 nm": 73}, "permittivity_at_633_nm": {"ε1": -18, "ε2": 29}, "interband_ε2": {"0.5 eV": 141, "0.75 eV": 87, "1 eV": 63, "1.25 eV": 50, "1.5 eV": 43, "2 eV": 27, "3 eV": 12, "5 eV": 4.7}, "plasmonic_quality_−ε1/ε2_at_633_nm": 0.63, "colour_CIELAB": {"L*": 87, "a*": 0, "b*": 3, "C*": 3}, "sunlight_absorbed_by_an_opaque_piece_percent": 27, "daylight_through_a_10_nm_film_percent": 16, "width_of_hyperbolic_range_eV": 0.0, "absorption_of_a_small_sphere_in_water_um2_per_um3": {"400 to 700 nm": 12, "700 to 1350 nm": 2.6}, "mean_interband_ε2_from_800_to_2500_nm": 71}, "ground_state": {"method": "r²SCAN", "program": "dft", "energy_above_hull_meV_per_atom": 0, "magnetic_order": "none"}, "notes_on_the_results": {"notes": ["The free electrons' plasma energy is 4.92 eV (5.5 along a, 4.1 along b and 5.1 along c). The plasmon is given for light polarised along a, where the crystal conducts best. That polarisation's ε₁ first rises through zero at 5.65 eV, but with an ε₂ of 4.8 that is too damped to count as a plasmon. With such a loss a zero counts only if its width is under a fifth of its energy, and this one's width is more than that energy. That polarisation has no plasmon up to 24 eV.", "For light polarised along a, the ε₂ of the transitions between bands is already over 1 at 0.3 eV, the lowest energy that is looked at, so no onset is given.", "The absorption of a small sphere of it in water has no strong, clear peak between 0.5 and 5 eV, but rises to 106 μm² per μm³ by 5 eV. The sphere's plasmon needs ε₁ near −3.5 and a small ε₂.", "From 0.77 eV to 1.22 eV, ε₁ is negative for one polarisation and positive for another, and that is the widest of several such stretches. But to count as hyperbolic it has to be larger in size than ε₂ in both, and no such range is 0.05 eV wide. Within that stretch it comes nearest at 1.16 eV, where ε is −47 + 48i along a, 1.7 + 65i along b and −21 + 47i along c."]}, "run_times": {"this_property": ["r²SCAN single point with independent-particle optics (6 atoms, 648 k-points, 53 empty bands, k·p interpolation between the k-points): 24 min on 4 vCPUs (AMD EPYC)."]}}